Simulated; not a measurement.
{"formula": "BiSiTe3", "space_group": "P-31m", "property": "point defect", "of": {"defect": "I on Te's site"}, "method": {"name": "DD-RSH-CAM supercell at one k-point, with the atoms held where r²SCAN+rVV10 left them after a search in PBEsol, and corrected for its size", "program": "VASP 6.6.1, with our DFT code for the band gap and the permittivities, and pydefect 0.10.1 for the correction", "known_error": "Seventeen donors' levels were 0.19 eV from measured ones on average, but the six deeper than 0.1 eV were 0.4 off and the worst 1.7."}, "notes": ["Charges from +1 to −1 were calculated, in a supercell of 50 atoms whose images lie 10.3 Å apart. There, at one mean-value k-point, away from Γ, VASP relaxed ten defect structures with PBEsol, and then, with r²SCAN+rVV10, the best at each charge that the defect held. A relaxation stops, often at its first step in the second functional, once it is predicted to gain under 4 meV more in the first or 8 meV in the second, and that gain is counted. One that runs out of steps may have up to 50 meV left. The size correction (after Kumagai and Oba) uses a static permittivity of 10 to 34 by axis.", "VASP then ran DD-RSH-CAM on four of the defect's structures and on the perfect cell, with the atoms held. Those are the states that were stable in r²SCAN or might become so, and the hybrid hasn't tested any other charge. The valence-band top is the perfect cell's highest level, moved by r²SCAN's step from its k-point to the true top, and the gap of 1.1 eV is DD-RSH-CAM's by our DFT code. These values leave out spin–orbit coupling, which narrows the ground state's gap by 0.71 eV. DD-RSH-CAM's share of exact exchange falls from 100% at short range to 8% at long range, which is the inverse of the crystal's electronic permittivity, and is half way between at 0.4 Å.", "Only the nearest neighbours are listed, so longer bonds may be left out.", "The remaining notes are on the crystal's structure and ground state.", "The ground state's two gaps alone don't show whether spin–orbit coupling has inverted the bands.", "Without spin–orbit coupling, the gap in r²SCAN+rVV10 of a compound of Pb, Bi or Po can be far wider than the real one, as it is in PbTe and Bi₂Te₃.", "With spin–orbit coupling a gap in r²SCAN+rVV10 is usually too narrow, unless the bands are inverted, so it needn't be nearer the real one than the gap without."], "structure": {"cell": {"a": 7.294, "c": 7.306}, "sites": [["Bi", "2c", "1/3", "2/3", 0], ["Si", "2e", 0, 0, 0.1584], ["Te", "6k", 0.3265, 0, 0.2725]], "relaxed_in": "r²SCAN+rVV10", "starting_structure": "a calculated one, made by putting other elements into a structure from the Materials Project or the Crystallography Open Database and relaxing it with the learned potential PET-OMat"}, "values": {"host_band_gap_eV": 1.15, "stable_charges": [1, -1], "transition_levels": [{"charges": "+1/-1", "above_valence_band_eV": 0.95, "below_conduction_band_eV": 0.19}]}, "ground_state": {"method": "r²SCAN+rVV10", "program": "our DFT code", "energy_above_hull_meV_per_atom": 0, "magnetic_order": "none"}, "notes_on_the_results": {"notes": ["As the Fermi level rises through the gap, the defect's charge goes from +1 to −1. (+1/−1) lies 0.95 eV above the valence-band top and 0.19 eV below the conduction-band bottom. It takes more than one electron at once (negative U), and there the charge 0 lies 0.19 eV higher by a hydrogen-like estimate.", "Counting from the valence-band top, the study from r²SCAN+rVV10's energies, in HSE06's gap of 1.2 eV, has (+1/−1) at 0.96 eV. That puts (+1/−1) 0.22 eV below HSE06's conduction-band bottom.", "At a charge of +1, it has 1 Si at 2.58 Å, where Te had 1 Si at 2.52 Å. At a charge of −1, it has 1 Si at 2.51 Å, where Te had 1 Si at 2.52 Å, and lies 0.7 Å off the site."]}, "run_times": {"this_property": ["Our DFT code, r²SCAN DFPT permittivity and Born charges with their ground state (10 atoms, 81 k-points, 375-point k-mesh for the density and further k-points of its own for the field's response): 6.7 min on 4 vCPUs (Intel Xeon 6975P-C).", "Our DFT code, RPA@r²SCAN dielectric matrix at one q-point with its ground state (10 atoms, 3 k-points, 1,404 empty bands, 150 eV screening cutoff): 19 s on 16 vCPUs (AMD EPYC).", "Our DFT code, DD-RSH-CAM single point (10 atoms, 4×4×4 k-mesh): 62 s on 16 vCPUs (Intel Xeon).", "Our DFT code, DD-RSH-CAM's screened stand-in single point with band energies (10 atoms, 4×4×4 k-mesh, bands at 2 k-points): 1.8 min on 16 vCPUs (Intel Xeon).", "Our DFT code, r²SCAN single point, 2 runs (10 atoms): 8 s (4×4×4 k-mesh) and 16 s (5×5×5 k-mesh) on 4 vCPUs (Intel Xeon).", "Our DFT code, r²SCAN single point with band energies, 3 runs (10 atoms, 4×4×4 k-mesh): from 8 s (bands at 10 k-points) to 12 s (bands at 34 k-points) on 4 vCPUs, summing to 29 s.", "Our DFT code, HSE06 single point with band energies (10 atoms, 4×4×4 k-mesh, bands at 2 k-points): 2.0 min on 16 vCPUs (Intel Xeon).", "Our DFT code, r²SCAN DFPT Γ-point phonons, permittivity and Born charges with their ground state (10 atoms, 81 k-points, 375-point k-mesh for the density and further k-points of its own for the field's response): 5.4 min on 4 vCPUs (AMD EPYC).", "pydefect, finite-size charge corrections, 23 runs: 2 to 5 s each on 4 vCPUs, summing to 72 s.", "Its runs, timed or not, include those on the perfect crystal, and the semilocal search for the defect's structures."]}}